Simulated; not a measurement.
{"formula": "AgIrS2", "space_group": "R-3m", "property": "band gap", "method": {"name": "HSE06, without phonons or spin–orbit coupling, but for the values that name the coupling", "program": "dft", "known_error": "In our tests on nine compounds of Pd, Pt or Ir without moments, none an oxide, fluoride or chloride, HSE06 missed the measured gap by 0.3 eV on average, either way."}, "notes": ["In our tests on eight semiconductors of Ru or Ir, HSE06's gaps were 0.3 eV wider than measured on average, and r²SCAN's were the nearer in six.", "HSE06's band edges were sought on its k-mesh, at points where the ground state's bands lie at or near their edges, and where its own levels pointed to a narrower gap. So a place that symmetry doesn't fix is usually taken from those bands, and is only rough.", "The change that spin–orbit coupling makes to the gap is from HSE06 made self-consistent with it.", "Coordinates of k are in the reciprocal axes of the conventional cell."], "values": {"band_gap_eV": 1.84, "gap_type": "indirect", "valence_top_at": "near k = (0.01, 0.18, 1.28)", "conduction_bottom_at": "near k = (0, 0.3, 0.88)", "least_direct_gap_eV": 2.14, "least_direct_gap_at": "near k = (0, 0.27, 0.96)", "band_gap_with_spin_orbit_eV": 1.85, "least_direct_gap_with_spin_orbit_eV": 2.13}, "structure": {"cell": {"a": 3.571, "c": 21.307}, "sites": [["Ag", "3a", 0, 0, 0], ["Ir", "3b", 0, 0, 0.5], ["S", "6c", 0, 0, 0.1117]], "relaxed_in": "r²SCAN", "starting_structure": "a calculated one from the Alexandria database"}, "ground_state": {"method": "r²SCAN", "program": "dft", "energy_above_hull_meV_per_atom": 0, "band_gap_eV": 1.07, "band_gap_with_spin_orbit_eV": 1.09, "magnetic_order": "none"}, "notes_on_the_results": {"notes": ["At their nearest, the two edges' k-points lie 0.26 Å⁻¹ apart."]}, "run_times": {"this_property": ["HSE06 single point with band energies, 2 runs (4 atoms): 7 s (49 k-points, bands at 3 k-points) and 11 s (256 k-points, bands at 6 k-points) on 16 vCPUs (AMD EPYC).", "HSE06+SOC single point with band energies (4 atoms, 49 k-points, bands at 3 k-points): 24 s on 16 vCPUs (AMD EPYC).", "Together these used 11 vCPU-minutes."]}}